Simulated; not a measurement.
{"formula": "ZnMnCr4Te8", "space_group": "F-43m", "property": "lattice thermal conductivity", "of": {"temperature_K": 300}, "method": {"name": "the phonons' Boltzmann equation with three-phonon, four-phonon and isotope scattering but none by electrons or spins, and wave-like tunnelling between branches, on forces from r²SCAN+rVV10", "program": "The DFT code, phono3py 4.13 and FourPhonon 1.3, with our own scripts for the force constants", "known_error": "In our test of r²SCAN near 300 K on 44 crystals that are bonded in three dimensions, it lay typically 13% above single crystals' measured values and 50% above polycrystals', and one in ten was off by a factor of 2. None of those was a metal or a magnet, or held hydrogen."}, "notes": ["The crystal is taken as perfectly ordered, and any mixing of its elements on one kind of site, as in a solid solution, would usually lower the conductivity, and greatly if their masses differ widely.", "The conductivity is a mean over directions, for the perfect lattice as it is at 0 K, whether or not that survives to this temperature.", "The force constants were fitted to the forces in 56 randomly displaced supercells, without the long-range forces of Born charges, for which the crystal's gap in r²SCAN+rVV10 is too narrow.", "The forces are those of the ferromagnetic state that was calculated, at 0 K. Heat that the spins carry is left out, and so is their scattering of phonons. That scattering would lower the lattice's part, above all where the spins are disordered. In our test at 300 K, MnF₂, MnO and MnTe, and NiO and Fe₂O₃ with a U, came out at 0.7 to 1.4 times their measured conductivities, but Cr₂O₃ at 3.4 times.", "The strongest bonds set the cubic forces' share, which says little of a loosely held atom.", "The carriers' medians are weighted by the heat that each mode carries, and that of the free path needn't be the product of the other two. These medians follow whichever modes still carry the heat, so more scattering can raise them.", "Branches are counted from the lowest at each wavevector.", "The phonons' mesh has 729 wavevectors, and a listed mode's share of the heat is that of all its equivalent wavevectors together. The modes nearest Γ also stand for the longer waves that the mesh misses, so their shares, and those of the lowest frequencies, depend on the mesh.", "Tunnelling between branches is in the conductivity, and is left out of the shares of the heat and of the medians.", "As calculated, the crystal has no gap, or one of under 0.1 eV. Heat that electrons carry, which is most of a good metal's, is left out, and so is their scattering of phonons.", "An element's sites are numbered in the order in which the structure lists them.", "The heat capacity and the diffusivity too are the vibrations' alone.", "Wavevectors q are in the reciprocal axes of the conventional cell.", "The values leave out spin–orbit coupling.", "The remaining notes are on the crystal's structure and ground state.", "r²SCAN+rVV10 can choose the wrong magnetic order, or give one to a crystal that really has none."], "caution": "The crystal's structure or ground state is in some doubt; see the notes after the results.", "values": {"conductivity_W_per_m_K": 8.2, "isotopically_pure_conductivity_W_per_m_K": 8.4, "conductivity_in_100_nm_grains_W_per_m_K": 3.6, "frequency_below_which_heat_is_carried_in_100_nm_grains_cm-1": {"50%": 47, "90%": 88}, "percent_of_heat_by_the_lowest_three_branches_in_100_nm_grains": 66, "lattice_thermal_diffusivity_mm2_per_s": 5.5, "isochoric_heat_capacity_MJ_per_m3_K": 1.49, "heat_carriers": {"median_free_path_nm": 130, "median_speed_km_per_s": 1.9, "median_lifetime_ps": 61, "percent_of_heat_capacity_that_carries_half_the_heat": 0.9}, "frequency_below_which_heat_is_carried_cm-1": {"50%": 37, "90%": 74}, "percent_of_heat_by_frequency_cm-1": {"0 to 20": 14, "20 to 30": 24, "30 to 40": 17, "40 to 50": 20, "50 to 60": 8, "60 to 70": 4, "70 to 80": 6, "80 to 90": 4, "over 90": 4}, "percent_of_heat_by_branch": {"1": 24, "2": 31, "3": 28, "4": 1, "5": 3, "6": 4, "7 to 42": 10}, "modes_that_carry_the_most_heat": [{"branch": 3, "at": "q = (1/9, 1/9, 1/9)", "equivalent_wavevectors": 8, "frequency_cm-1": 23, "speed_km_per_s": 4.0, "lifetime_ps": 180, "percent_of_heat": 7.6}, {"branch": 3, "at": "q = (1/3, 1/9, 1/9)", "equivalent_wavevectors": 24, "frequency_cm-1": 41, "speed_km_per_s": 3.5, "lifetime_ps": 70, "percent_of_heat": 5.0}, {"branch": 1, "at": "q = (2/9, 0, 0)", "equivalent_wavevectors": 6, "frequency_cm-1": 14, "speed_km_per_s": 2.1, "lifetime_ps": 410, "percent_of_heat": 3.6}, {"branch": 2, "at": "q = (2/9, 0, 0)", "equivalent_wavevectors": 6, "frequency_cm-1": 14, "speed_km_per_s": 2.1, "lifetime_ps": 410, "percent_of_heat": 3.6}, {"branch": 3, "at": "q = (2/9, 2/9, 0)", "equivalent_wavevectors": 12, "frequency_cm-1": 35, "speed_km_per_s": 3.6, "lifetime_ps": 79, "percent_of_heat": 3.2}, {"branch": 2, "at": "q = (2/9, 2/9, 0)", "equivalent_wavevectors": 12, "frequency_cm-1": 20, "speed_km_per_s": 2.1, "lifetime_ps": 210, "percent_of_heat": 3.1}, {"branch": 3, "at": "q = (2/9, 0, 0)", "equivalent_wavevectors": 6, "frequency_cm-1": 24, "speed_km_per_s": 3.6, "lifetime_ps": 110, "percent_of_heat": 2.8}, {"branch": 2, "at": "q = (1/3, 1/9, 1/9)", "equivalent_wavevectors": 24, "frequency_cm-1": 22, "speed_km_per_s": 1.9, "lifetime_ps": 120, "percent_of_heat": 2.6}], "heat_capacity_weighted_anharmonic_linewidth_percent_of_frequency": 0.91, "cubic_forces_at_classical_thermal_displacements_percent_of_harmonic": 18, "four_phonon_percent_of_heat_carrying_phonons_scattering": 7, "tunnelling_percent_of_conductivity": 1}, "structure": {"cell": {"a": 11.404}, "sites": [["Zn", "4a", 0, 0, 0], ["Mn", "4c", 0.25, 0.25, 0.25], ["Cr", "16e", 0.6251, 0.6251, 0.6251], ["Te", "16e", 0.3852, 0.3852, 0.3852], ["Te", "16e", 0.8658, 0.8658, 0.8658]], "relaxed_in": "r²SCAN+rVV10", "starting_structure": "a guess, made by putting other elements into another crystal's structure, and relaxing or resizing it with learned potentials"}, "ground_state": {"method": "r²SCAN+rVV10", "program": "dft", "energy_above_hull_meV_per_atom": 0, "magnetic_order": "ferromagnetic"}, "notes_on_the_results": {"notes": ["The conductivity would be 7% higher without four-phonon scattering, and 1% lower in the relaxation-time approximation.", "Our own correction for the longest sound waves, which phono3py's mesh samples poorly, gives 12% of the conductivity.", "The grains' walls are taken to scatter every phonon. The conductivity in grains includes 0.11 W/(m K) of tunnelling, which was calculated again with the walls' scattering added to the modes' widths.", "By the fitted force constants, the lowest optical mode at Γ is 69 cm⁻¹, with 83% of its kinetic energy on Te (46% on Te1 and 37% on Te2) and 17% on Cr; and the lowest mode of the waves that double the cell, at L, is 38 cm⁻¹, moving the atoms mostly across the wavevector, with 79% of its kinetic energy on Te (42% on Te1 and 37% on Te2) and 16% on Cr. Under 40 cm⁻¹ the fit can be off by tens of cm⁻¹, and can hide a weak instability. A mode can be low because its atoms are heavy, so these shares needn't show which atom is held most loosely.", "A separate calculation of its harmonic spectrum, by frozen waves, found no imaginary mode at its own wavevectors.", "The remaining notes are on the crystal's structure and ground state.", "The gap depends on the magnetic order: on the k-points of the final runs in r²SCAN+rVV10, an order with opposed spins at +14.5 meV per Mn or Cr atom has a gap about 0.4 eV wider than the given order's.", "Calculated moments can open a gap as narrow as this crystal's in one that is really a metal, as r²SCAN's do in TaSe₂, though a real gap may also be wider."]}, "run_times": {"this_property": ["Drawing of randomly displaced supercells: 1 s on 4 vCPUs (AMD EPYC).", "r²SCAN+rVV10 single point, 60 runs (spin-polarised): from 51 s (42 atoms, 18 k-points) to 3.4 min (70 atoms, 30 k-points) on 16 vCPUs (AMD EPYC), summing to 1.7 h.", "phono3py and FourPhonon, phonon Boltzmann transport with three-phonon scattering and randomly sampled four-phonon processes, after a fit of force constants to given forces (14 atoms, 729 three-phonon q-points): 97 s on 16 vCPUs (AMD EPYC).", "Together these used 28 vCPU-hours."]}}